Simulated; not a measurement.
{"formula": "Ca2CuO3", "space_group": "Immm", "property": "relaxed structure and ground state", "method": {"name": "RPBE", "program": "dft", "in_general": "The crystal is relaxed with density functional theory in a plane-wave PAW code, using RPBE, a GGA functional, with spin. DFT starts from a learned potential's guess (PET-MAD or PET-OMat) where that lies near the starting structure, and from the starting structure too where the guess goes far. A few collinear magnetic orders are tried wherever a moment survives, and the relaxation keeps the starting symmetry unless such an order lowers it. All this is at 0 K, for perfectly ordered crystals, without zero-point energy, spin–orbit coupling, a Hubbard U or long-range dispersion forces."}, "values": {"volume_Å3_per_atom": 13.29, "density_g_per_cm3": 3.99, "formation_energy_eV_per_atom": -1.997, "band_gap_eV": 0.35, "least_direct_gap_eV": 0.53, "magnetic_order": "antiferromagnetic", "net_spin_moment_μB_per_formula_unit": 0.0, "largest_atomic_spin_moment_μB": 0.29}, "structure": {"cell": {"a": 3.343, "b": 3.874, "c": 12.313}, "sites": [["Ca", "4i", 0, 0, 0.3508], ["Cu", "2a", 0, 0, 0], ["O", "2d", 0.5, 0, 0.5], ["O", "4i", 0, 0, 0.1607]], "relaxed_in": "RPBE", "starting_structure": "a measured one from the Crystallography Open Database", "before_relaxation": {"space_group": "Immm", "cell": {"a": 3.259, "b": 3.779, "c": 12.239}, "sites": [["Ca", "4i", 0, 0, 0.35], ["Cu", "2a", 0, 0, 0], ["O", "2d", 0.5, 0, 0.5], ["O", "4i", 0, 0, 0.16]]}}, "measured": ["Measured at an unlisted temperature: a = 3.259 Å, b = 3.779 Å and c = 12.239 Å (Teske and Müller-Buschbaum, Zeitschrift für anorganische und allgemeine Chemie, 1971; COD 2002257). The relaxed volume is 5.8% larger. In the measured cell, the relaxed fractional coordinates put every atom within 0.01 Å of its measured place."], "notes_on_the_results": {"notes": ["Relaxed Ca₂CuO₃: space group Immm, 6 atoms in the primitive cell, 13.29 Å³ per atom, 3.99 g/cm³", "Neighbours: Ca has 7 O (1 at 2.34, 2 at 2.48 and 4 at 2.56 Å). Cu has 4 O (2 at 1.94 and 2 at 1.98 Å) [CuO₄ square]. O1 has 2 Cu at 1.94 Å (180° apart) and 4 Ca at 2.48 Å. O2 has 1 Cu at 1.98 Å and 5 Ca (1 at 2.34 and 4 at 2.56 Å). The shortest Ca–Cu distance is 3.15 Å, Ca–Ca 3.34 Å and Cu–Cu 3.34 Å.", "Formation energy: −1.997 eV per atom, from fcc Ca (space group Fm-3m), fcc Cu (space group Fm-3m) and O₂ molecules.", "Magnetism: antiferromagnetic, with no net moment. Spins are opposed in all of the Cu–Cu pairs at 3.34 Å and in all at 3.87 Å. The spins form alternating (110) layers, 2.5 Å apart. The pairs that O bridges at over 140° are Cu–O–Cu at 3.87 Å (180°), all opposed. The moments within atomic spheres, whose radii are about 0.4 of each atom's shortest bond and so grow with it, are Cu ±0.29, O2 ±0.05 μB.", "This is the lowest state found from seven collinear starts. On the structure relaxed from parallel spins, rougher runs with fewer k-points give the states these energies in meV per Cu, by the share of Cu–Cu pairs that are opposed: half at 3.34 Å and all at 3.88 Å, −17.6; this order (all at 3.34 Å and all at 3.88 Å), −17.4; none at 3.34 Å and all at 3.88 Å, −16.7; no moments, 0. With each relaxed and with the full k-points, this state lies 14.3 meV per Cu below the state without moments. The order that is lowest in the list ends 0.3 meV per Cu above this one. In the list, the state at 0 is a metal.", "Band gap (RPBE): 0.35 eV, indirect. The least direct gap is 0.53 eV. That is in the zone of the magnetic cell, which is twice as large as the crystal's primitive cell and folds its bands."]}, "run_times": {"this_calculation": ["RPBE single point, 11 runs: from 3 s (6 atoms, 240 k-points, light settings) to 8 s (12 atoms, 144 k-points, spin-polarised, light settings) on 4 vCPUs (AMD EPYC), summing to 59 s.", "RPBE single point, 3 runs (spin-polarised): from 9 s (24 atoms, 84 k-points, light settings) to 68 s (24 atoms, 400 k-points) on 16 vCPUs, summing to 92 s.", "RPBE relaxation (6 atoms, 480 k-points, 7 steps): 8 s on 4 vCPUs (AMD EPYC).", "RPBE relaxation, 2 runs (spin-polarised, 5 steps): 19 s (12 atoms, 800 k-points) and 62 s (24 atoms, 400 k-points) on 16 vCPUs (AMD EPYC).", "RPBE single point with band energies, 3 runs (12 atoms, 800 k-points, spin-polarised): from 12 s (bands at 43 k-points) to 43 s (bands at 257 k-points) on 16 vCPUs, summing to 69 s.", "Together these used 69 vCPU-minutes."]}}